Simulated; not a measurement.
{"series": "Guests on As's site in As2Te3 (C2/m)", "what_changes": "the guest", "about": "These values are gathered from the members' own records, and the series may have further members that aren't given here. A pair of members is compared in the methods that have both. The methods disagree on it if two put it in opposite orders, each by more than any stated margin, and it's otherwise too close to tell if one is within that margin. Signs are counted likewise. A percentage is null where the mean size is within the margin. Agreement between methods doesn't show that they're right.", "quantities": [{"quantity": "the donor level, at which it stops being positive, in eV below the conduction-band bottom", "methods_and_checks": ["Each member is one guest atom in a supercell at one k-point, corrected for the cell's size, and usually by a larger cell in r²SCAN, which in narrow gaps has four. With VASP its structures were searched for in PBEsol and relaxed in r²SCAN, with rVV10 where that is named. The hybrids HSE06 and DD-RSH-CAM, in our DFT code, start mainly from those and from each other's, and r²SCAN's levels are set against HSE06's band edges, so the three aren't independent. Spin–orbit coupling is left out. Where an element has several sites, members may be on different ones. A value that isn't settled is left out, and the members' own records have further doubts. On 104 measured levels r²SCAN was 14% of the gap off on average, which passed our mark. It missed on 3d metals on a site and in Ge. On 105 measured levels HSE06 was 13% of the gap off on average, which passed our mark. It missed on 3d metals on a site, on interstitials and in Ge. On 98 measured levels DD-RSH-CAM was 16% of the gap off on average, which passed our mark. It missed on 3d metals on a site, on interstitials, in Ge, on single acceptors, on interstitial hydrogen and on 3d metals. The tests of the method as it's run here weren't blind: the calculation, and our rules for which values count, were refined after results on those cases had been seen, though nothing was fitted to them. In earlier blind tests against measurement, all three passed our mark on hydrogen and missed it on single donors, and r²SCAN passed it on 3d metals and missed it on single acceptors. A level in the gap is never negative, so the tally of signs says nothing here."], "members": [{"member": "Li", "note": "None is counted, though there may be one, in each method."}, {"member": "C", "r²SCAN+rVV10": 0.3, "HSE06": 0.27, "DD-RSH-CAM": 0.24}, {"member": "Na", "note": "None is counted, though there may be one, in each method."}, {"member": "Mg", "note": "None was found in each method."}, {"member": "Al", "note": "None is counted, though there may be one, in each method."}, {"member": "Si", "r²SCAN+rVV10": 0.35, "HSE06": 0.31, "DD-RSH-CAM": 0.29}, {"member": "P", "note": "None was found in each method."}, {"member": "K", "note": "None is counted, though there may be one, in each method."}, {"member": "Ca", "note": "It is (+1/−1) in r²SCAN+rVV10 and HSE06. None was found in DD-RSH-CAM.", "r²SCAN+rVV10": 0.72, "HSE06": 0.7}, {"member": "Ti", "r²SCAN+rVV10": 0.16, "HSE06": 0.42, "DD-RSH-CAM": 0.5}, {"member": "V", "note": "None was found in HSE06 and DD-RSH-CAM. None is counted, though there may be one, in r²SCAN+rVV10."}, {"member": "Cr", "note": "None was found in HSE06 and DD-RSH-CAM. None is counted, though there may be one, in r²SCAN+rVV10."}, {"member": "Mn", "note": "None is counted, though there may be one, in DD-RSH-CAM. It isn't settled in HSE06.", "r²SCAN+rVV10": 0.46}, {"member": "Co", "note": "None was found in r²SCAN+rVV10 and HSE06. None is counted, though there may be one, in DD-RSH-CAM."}, {"member": "Ni", "note": "None is counted, though there may be one, in DD-RSH-CAM.", "r²SCAN+rVV10": 0.45, "HSE06": 0.7}, {"member": "Zn", "note": "It is (+1/−1) in r²SCAN+rVV10 and HSE06. None was found in DD-RSH-CAM.", "r²SCAN+rVV10": 0.75}, {"member": "Ga", "note": "None is counted, though there may be one, in each method."}, {"member": "Ge", "note": "It is (+1/−1) in r²SCAN+rVV10. A spread carrier makes it less sure in HSE06 and DD-RSH-CAM.", "HSE06": 0.56, "DD-RSH-CAM": 0.57}, {"member": "Y", "note": "None was found in each method."}, {"member": "Zr", "note": "It is (+1/−1) in r²SCAN+rVV10. It is (+1/−3) in HSE06. It isn't settled in DD-RSH-CAM.", "r²SCAN+rVV10": 0.03, "HSE06": 0.06}, {"member": "Nb", "note": "It is (+1/−2) in r²SCAN+rVV10 and DD-RSH-CAM. It isn't settled in HSE06.", "r²SCAN+rVV10": 0.14, "DD-RSH-CAM": 0.1}, {"member": "Ru", "note": "None is counted, though there may be one, in each method."}, {"member": "Rh", "note": "None is counted, though there may be one, in each method."}, {"member": "Pd", "note": "It isn't settled in HSE06 and DD-RSH-CAM.", "r²SCAN+rVV10": 0.24}, {"member": "Cd", "note": "It is (+1/−1) in HSE06. None was found in r²SCAN+rVV10 and DD-RSH-CAM.", "HSE06": 0.69}, {"member": "In", "note": "None is counted, though there may be one, in each method."}, {"member": "Sn", "r²SCAN+rVV10": 0.34, "HSE06": 0.3, "DD-RSH-CAM": 0.26}, {"member": "Sb", "note": "None was found in each method."}, {"member": "Ba", "note": "It is (+1/−1) in each method.", "r²SCAN+rVV10": 0.69, "DD-RSH-CAM": 0.6}, {"member": "Gd", "note": "None was found in each method. Its 4f electrons are held in the core."}, {"member": "Hf", "note": "A hydrogen-like model gives it in each method.", "r²SCAN+rVV10": 0.0, "HSE06": 0.0, "DD-RSH-CAM": 0.0}, {"member": "Ir", "note": "None was found in each method."}, {"member": "Pt", "note": "None is counted, though there may be one, in r²SCAN+rVV10. It isn't settled in HSE06 and DD-RSH-CAM."}, {"member": "Pb", "note": "It is (+1/−1) in each method. It has no larger supercell."}, {"member": "Bi", "note": "None was found in each method."}]}, {"quantity": "the acceptor level, at which it turns negative, in eV above the valence-band top", "methods_and_checks": ["Each member is one guest atom in a supercell at one k-point, corrected for the cell's size, and usually by a larger cell in r²SCAN, which in narrow gaps has four. With VASP its structures were searched for in PBEsol and relaxed in r²SCAN, with rVV10 where that is named. The hybrids HSE06 and DD-RSH-CAM, in our DFT code, start mainly from those and from each other's, and r²SCAN's levels are set against HSE06's band edges, so the three aren't independent. Spin–orbit coupling is left out. Where an element has several sites, members may be on different ones. A value that isn't settled is left out, and the members' own records have further doubts. On 104 measured levels r²SCAN was 14% of the gap off on average, which passed our mark. It missed on 3d metals on a site and in Ge. On 105 measured levels HSE06 was 13% of the gap off on average, which passed our mark. It missed on 3d metals on a site, on interstitials and in Ge. On 98 measured levels DD-RSH-CAM was 16% of the gap off on average, which passed our mark. It missed on 3d metals on a site, on interstitials, in Ge, on single acceptors, on interstitial hydrogen and on 3d metals. The tests of the method as it's run here weren't blind: the calculation, and our rules for which values count, were refined after results on those cases had been seen, though nothing was fitted to them. In earlier blind tests against measurement, all three passed our mark on hydrogen and missed it on single donors, and r²SCAN passed it on 3d metals and missed it on single acceptors. A level in the gap is never negative, so the tally of signs says nothing here."], "members": [{"member": "Li", "note": "It is (0/−2) in each method.", "r²SCAN+rVV10": 0.14, "HSE06": 0.14, "DD-RSH-CAM": 0.07}, {"member": "C", "note": "None was found in HSE06 and DD-RSH-CAM.", "r²SCAN+rVV10": 0.71}, {"member": "Na", "note": "It is (0/−2) in each method.", "r²SCAN+rVV10": 0.21, "HSE06": 0.2, "DD-RSH-CAM": 0.16}, {"member": "Mg", "note": "A hydrogen-like model gives it in each method.", "r²SCAN+rVV10": 0.0, "HSE06": 0.0, "DD-RSH-CAM": 0.0}, {"member": "Al", "note": "None is counted, though there may be one, in each method."}, {"member": "Si", "r²SCAN+rVV10": 0.49, "HSE06": 0.47, "DD-RSH-CAM": 0.36}, {"member": "P", "note": "None was found in each method."}, {"member": "K", "note": "It is (0/−2) in each method.", "r²SCAN+rVV10": 0.22, "HSE06": 0.22, "DD-RSH-CAM": 0.18}, {"member": "Ca", "note": "It is (+1/−1) in r²SCAN+rVV10 and HSE06. A hydrogen-like model gives it in DD-RSH-CAM.", "r²SCAN+rVV10": 0.04, "HSE06": 0.03, "DD-RSH-CAM": 0.0}, {"member": "Ti", "note": "None is counted, though there may be one, in each method."}, {"member": "V", "r²SCAN+rVV10": 0.47, "HSE06": 0.37, "DD-RSH-CAM": 0.15}, {"member": "Cr", "note": "None was found in HSE06. None is counted, though there may be one, in r²SCAN+rVV10.", "DD-RSH-CAM": 0.54}, {"member": "Mn", "note": "It isn't settled in DD-RSH-CAM.", "r²SCAN+rVV10": 0.4, "HSE06": 0.13}, {"member": "Co", "note": "None was found in r²SCAN+rVV10. It isn't settled in DD-RSH-CAM.", "HSE06": 0.17}, {"member": "Ni", "note": "It isn't settled in DD-RSH-CAM.", "r²SCAN+rVV10": 0.42, "HSE06": 0.11}, {"member": "Zn", "note": "It is (+1/−1) in r²SCAN+rVV10 and HSE06. A hydrogen-like model gives it in DD-RSH-CAM.", "r²SCAN+rVV10": 0.01, "HSE06": 0.06, "DD-RSH-CAM": 0.0}, {"member": "Ga", "note": "None is counted, though there may be one, in each method."}, {"member": "Ge", "note": "It is (+1/−1) in r²SCAN+rVV10. A spread carrier makes it less sure in HSE06 and DD-RSH-CAM.", "r²SCAN+rVV10": 0.12, "HSE06": 0.18, "DD-RSH-CAM": 0.14}, {"member": "Y", "note": "None was found in each method."}, {"member": "Zr", "note": "It is (+1/−1) in r²SCAN+rVV10. It is (+1/−3) in HSE06. It isn't settled in DD-RSH-CAM.", "r²SCAN+rVV10": 0.73}, {"member": "Nb", "note": "It is (+1/−2) in r²SCAN+rVV10 and DD-RSH-CAM. It isn't settled in HSE06.", "r²SCAN+rVV10": 0.62, "DD-RSH-CAM": 0.51}, {"member": "Ru", "r²SCAN+rVV10": 0.35, "HSE06": 0.28, "DD-RSH-CAM": 0.23}, {"member": "Rh", "note": "None is counted, though there may be one, in each method."}, {"member": "Pd", "note": "None is counted, though there may be one, in r²SCAN+rVV10. It isn't settled in HSE06 and DD-RSH-CAM."}, {"member": "Cd", "note": "It is (+1/−1) in HSE06. A hydrogen-like model gives it in r²SCAN+rVV10 and DD-RSH-CAM.", "r²SCAN+rVV10": 0.0, "HSE06": 0.04, "DD-RSH-CAM": 0.0}, {"member": "In", "note": "None is counted, though there may be one, in each method."}, {"member": "Sn", "r²SCAN+rVV10": 0.49, "HSE06": 0.47}, {"member": "Sb", "note": "None was found in each method."}, {"member": "Ba", "note": "It is (+1/−1) in each method.", "r²SCAN+rVV10": 0.07, "HSE06": 0.06, "DD-RSH-CAM": 0.01}, {"member": "Gd", "note": "None was found in each method. Its 4f electrons are held in the core."}, {"member": "Hf", "note": "None was found in each method."}, {"member": "Ir", "note": "None was found in each method."}, {"member": "Pt", "note": "None is counted, though there may be one, in r²SCAN+rVV10. It isn't settled in HSE06 and DD-RSH-CAM."}, {"member": "Pb", "note": "It is (+1/−1) in each method. It has no larger supercell.", "r²SCAN+rVV10": 0.09, "HSE06": 0.06, "DD-RSH-CAM": 0.01}, {"member": "Bi", "note": "None was found in each method."}]}, {"quantity": "formation energy from the elements at 0 K, with the Fermi level in mid-gap, in eV", "methods_and_checks": ["The guest comes from its element at 0 K, and any atom that it replaces returns to its own, so no compound limits their chemical potentials. The Fermi level is in the middle of HSE06's gap, and each method has its own lowest charge there. The elements have r²SCAN's structures and magnetic orders in each method, but for weak moments and moves worth under 0.05 eV, and any change that r²SCAN found in a larger supercell is added in each. Unless it's noted otherwise, the r²SCAN and rev-vdW-DF2 values are VASP's, shifted by our DFT code's difference from it on single points in r²SCAN. The HSE06 value comes from the same code and supercells as its levels, with no dispersion forces. The rev-vdW-DF2 value comes from single points in VASP on r²SCAN's structures and spins, at each charge within 0.5 eV of the lowest in r²SCAN. HSE06's and rev-vdW-DF2's formation energies haven't been checked against measurements."], "members": [{"member": "Li", "r²SCAN+rVV10": -1.21, "HSE06": -1.28, "rev-vdW-DF2": -0.93}, {"member": "C", "r²SCAN+rVV10": 3.55, "HSE06": 3.64, "rev-vdW-DF2": 3.55}, {"member": "Na", "r²SCAN+rVV10": -1.14, "HSE06": -1.1, "rev-vdW-DF2": -0.75}, {"member": "Mg", "r²SCAN+rVV10": -1.75, "HSE06": -1.81, "rev-vdW-DF2": -1.42}, {"member": "Al", "r²SCAN+rVV10": -1.21, "HSE06": -1.38, "rev-vdW-DF2": -0.98}, {"member": "Si", "r²SCAN+rVV10": 0.32, "HSE06": 0.26}, {"member": "P", "r²SCAN+rVV10": 0.39, "HSE06": 0.4, "rev-vdW-DF2": 0.37}, {"member": "K", "r²SCAN+rVV10": -1.17, "HSE06": -0.98, "rev-vdW-DF2": -0.81}, {"member": "Ca", "r²SCAN+rVV10": -3.05, "HSE06": -2.97, "rev-vdW-DF2": -2.65}, {"member": "Ti", "note": "The charge in mid-gap is +1 in r²SCAN+rVV10, 0 in HSE06, +1 in rev-vdW-DF2. HSE06's value rests on elemental Ti, and a hybrid is poorly suited to a metal with partly filled d bands.", "r²SCAN+rVV10": -2.16, "HSE06": -2.33, "rev-vdW-DF2": -1.79}, {"member": "V", "note": "HSE06's value rests on elemental V, and a hybrid is poorly suited to a metal with partly filled d bands.", "r²SCAN+rVV10": -1.32, "HSE06": -2.08, "rev-vdW-DF2": -0.56}, {"member": "Cr", "note": "HSE06's value rests on elemental Cr, and a hybrid is poorly suited to a magnetic metal.", "r²SCAN+rVV10": -1.2, "HSE06": -1.51, "rev-vdW-DF2": -0.54}, {"member": "Mn", "note": "The charge in mid-gap is 0 in r²SCAN+rVV10, +1 in rev-vdW-DF2.", "r²SCAN+rVV10": -1.03, "rev-vdW-DF2": -0.47}, {"member": "Co", "note": "The charge in mid-gap is 0 in r²SCAN+rVV10, −1 in HSE06, 0 in rev-vdW-DF2. HSE06's value rests on elemental Co, and a hybrid is poorly suited to a magnetic metal.", "r²SCAN+rVV10": -0.15, "HSE06": -0.62, "rev-vdW-DF2": -0.09}, {"member": "Ni", "note": "The charge in mid-gap is 0 in r²SCAN+rVV10, −1 in HSE06, +1 in rev-vdW-DF2. HSE06's value rests on elemental Ni, and a hybrid is poorly suited to a magnetic metal.", "r²SCAN+rVV10": -0.04, "HSE06": -0.71, "rev-vdW-DF2": 0.07}, {"member": "Zn", "HSE06": -0.58, "rev-vdW-DF2": -0.24}, {"member": "Ga", "r²SCAN+rVV10": -0.42, "HSE06": -0.6, "rev-vdW-DF2": -0.29}, {"member": "Ge", "r²SCAN+rVV10": 0.07, "HSE06": 0.0, "rev-vdW-DF2": 0.02}, {"member": "Y", "note": "HSE06's value rests on elemental Y, and a hybrid is poorly suited to a metal with partly filled d bands.", "r²SCAN+rVV10": -3.6, "HSE06": -3.68, "rev-vdW-DF2": -3.12}, {"member": "Zr", "note": "HSE06's value rests on elemental Zr, and a hybrid is poorly suited to a metal with partly filled d bands.", "r²SCAN+rVV10": -2.68, "HSE06": -2.84, "rev-vdW-DF2": -2.16}, {"member": "Nb", "note": "The charge in mid-gap is +1 in r²SCAN+rVV10, +2 in rev-vdW-DF2.", "r²SCAN+rVV10": -0.81, "rev-vdW-DF2": -0.48}, {"member": "Pd", "r²SCAN+rVV10": -0.52, "rev-vdW-DF2": -0.51}, {"member": "Cd", "r²SCAN+rVV10": -0.51, "HSE06": -0.55, "rev-vdW-DF2": -0.28}, {"member": "In", "r²SCAN+rVV10": -0.83, "HSE06": -0.82, "rev-vdW-DF2": -0.45}, {"member": "Sn", "r²SCAN+rVV10": -0.3, "HSE06": -0.26, "rev-vdW-DF2": -0.16}, {"member": "Sb", "r²SCAN+rVV10": -0.31, "HSE06": -0.34, "rev-vdW-DF2": -0.23}, {"member": "Ba", "r²SCAN+rVV10": -3.13, "HSE06": -2.99, "rev-vdW-DF2": -2.67}, {"member": "Gd", "note": "The 4f electrons of Gd are held in the core, in the metal too, which may move all these values alike by some tenths of an eV. Its 4f electrons are held in the core.", "r²SCAN+rVV10": -3.63, "HSE06": -3.7, "rev-vdW-DF2": -3.09}, {"member": "Hf", "note": "HSE06's value rests on elemental Hf, and a hybrid is poorly suited to a metal with partly filled d bands.", "r²SCAN+rVV10": -2.49, "HSE06": -2.71, "rev-vdW-DF2": -1.99}, {"member": "W", "r²SCAN+rVV10": 0.86, "rev-vdW-DF2": 1.19}, {"member": "Ir", "note": "HSE06's value rests on elemental Ir, and a hybrid is poorly suited to a metal with partly filled d bands.", "r²SCAN+rVV10": -0.81, "HSE06": -1.32, "rev-vdW-DF2": -0.46}, {"member": "Pt", "r²SCAN+rVV10": -0.86, "rev-vdW-DF2": -0.66}, {"member": "Pb", "note": "It has no larger supercell."}, {"member": "Bi", "r²SCAN+rVV10": -0.51, "HSE06": -0.52}]}, {"quantity": "its charge with the Fermi level in mid-gap", "methods_and_checks": ["Each member is one guest atom in a supercell at one k-point, corrected for the cell's size, and usually by a larger cell in r²SCAN, which in narrow gaps has four. With VASP its structures were searched for in PBEsol and relaxed in r²SCAN, with rVV10 where that is named. The hybrids HSE06 and DD-RSH-CAM, in our DFT code, start mainly from those and from each other's, and r²SCAN's levels are set against HSE06's band edges, so the three aren't independent. Spin–orbit coupling is left out. Where an element has several sites, members may be on different ones. A value that isn't settled is left out, and the members' own records have further doubts. On 104 measured levels r²SCAN was 14% of the gap off on average, which passed our mark. It missed on 3d metals on a site and in Ge. On 105 measured levels HSE06 was 13% of the gap off on average, which passed our mark. It missed on 3d metals on a site, on interstitials and in Ge. On 98 measured levels DD-RSH-CAM was 16% of the gap off on average, which passed our mark. It missed on 3d metals on a site, on interstitials, in Ge, on single acceptors, on interstitial hydrogen and on 3d metals. The tests of the method as it's run here weren't blind: the calculation, and our rules for which values count, were refined after results on those cases had been seen, though nothing was fitted to them. In earlier blind tests against measurement, all three passed our mark on hydrogen and missed it on single donors, and r²SCAN passed it on 3d metals and missed it on single acceptors. In the tallies, a charge of 0 or two equal charges count as too close to tell."], "members": [{"member": "Li", "r²SCAN+rVV10": -2.0, "HSE06": -2.0, "DD-RSH-CAM": -2.0}, {"member": "C", "r²SCAN+rVV10": 1.0, "HSE06": 1.0, "DD-RSH-CAM": 1.0}, {"member": "Na", "r²SCAN+rVV10": -2.0, "HSE06": -2.0, "DD-RSH-CAM": -2.0}, {"member": "Mg", "r²SCAN+rVV10": -1.0, "HSE06": -1.0, "DD-RSH-CAM": -1.0}, {"member": "Al", "r²SCAN+rVV10": 0.0, "HSE06": 0.0, "DD-RSH-CAM": 0.0}, {"member": "Si", "r²SCAN+rVV10": 1.0, "HSE06": 1.0, "DD-RSH-CAM": 1.0}, {"member": "P", "r²SCAN+rVV10": 0.0, "HSE06": 0.0, "DD-RSH-CAM": 0.0}, {"member": "K", "r²SCAN+rVV10": -2.0, "HSE06": -2.0, "DD-RSH-CAM": -2.0}, {"member": "Ca", "r²SCAN+rVV10": -1.0, "HSE06": -1.0, "DD-RSH-CAM": -1.0}, {"member": "Ti", "r²SCAN+rVV10": 1.0, "HSE06": 0.0, "DD-RSH-CAM": 0.0}, {"member": "V", "r²SCAN+rVV10": 0.0, "HSE06": 0.0, "DD-RSH-CAM": -1.0}, {"member": "Cr", "r²SCAN+rVV10": 0.0, "HSE06": 0.0, "DD-RSH-CAM": 0.0}, {"member": "Mn", "r²SCAN+rVV10": 0.0}, {"member": "Co", "r²SCAN+rVV10": 0.0, "HSE06": -1.0}, {"member": "Ni", "r²SCAN+rVV10": 0.0, "HSE06": -1.0}, {"member": "Zn", "r²SCAN+rVV10": -1.0, "HSE06": -1.0, "DD-RSH-CAM": -1.0}, {"member": "Ga", "r²SCAN+rVV10": 0.0, "HSE06": 0.0, "DD-RSH-CAM": 0.0}, {"member": "Ge", "r²SCAN+rVV10": -1.0, "HSE06": -1.0, "DD-RSH-CAM": -1.0}, {"member": "Y", "r²SCAN+rVV10": 0.0, "HSE06": 0.0, "DD-RSH-CAM": 0.0}, {"member": "Zr", "r²SCAN+rVV10": 1.0, "HSE06": 1.0}, {"member": "Nb", "r²SCAN+rVV10": 1.0, "DD-RSH-CAM": 1.0}, {"member": "Pd", "r²SCAN+rVV10": 1.0}, {"member": "Cd", "r²SCAN+rVV10": -1.0, "HSE06": -1.0, "DD-RSH-CAM": -1.0}, {"member": "In", "r²SCAN+rVV10": 0.0, "HSE06": 0.0, "DD-RSH-CAM": 0.0}, {"member": "Sn", "r²SCAN+rVV10": 1.0, "HSE06": 1.0, "DD-RSH-CAM": 1.0}, {"member": "Sb", "r²SCAN+rVV10": 0.0, "HSE06": 0.0, "DD-RSH-CAM": 0.0}, {"member": "Ba", "r²SCAN+rVV10": -1.0, "HSE06": -1.0, "DD-RSH-CAM": -1.0}, {"member": "Gd", "note": "Its 4f electrons are held in the core.", "r²SCAN+rVV10": 0.0, "HSE06": 0.0, "DD-RSH-CAM": 0.0}, {"member": "Hf", "r²SCAN+rVV10": 1.0, "HSE06": 1.0, "DD-RSH-CAM": 1.0}, {"member": "W", "r²SCAN+rVV10": 1.0}, {"member": "Ir", "r²SCAN+rVV10": 0.0, "HSE06": 0.0, "DD-RSH-CAM": 0.0}, {"member": "Pt", "r²SCAN+rVV10": 1.0}, {"member": "Pb", "note": "It has no larger supercell.", "r²SCAN+rVV10": -1.0, "HSE06": -1.0, "DD-RSH-CAM": -1.0}, {"member": "Bi", "r²SCAN+rVV10": 0.0, "HSE06": 0.0, "DD-RSH-CAM": 0.0}], "agreement": {"all methods": {"on_each_member's_sign": {"agree": 16, "disagree": 0, "too_close_to_tell": 14}, "on_each_pair's_order": {"agree": 278, "disagree": 0, "too_close_to_tell": 154}}, "HSE06 against r²SCAN+rVV10": {"on_each_member's_sign": {"agree": 15, "disagree": 0, "too_close_to_tell": 14}, "on_each_pair's_order": {"agree": 264, "disagree": 0, "too_close_to_tell": 142}, "mean_difference": -0.103, "mean_absolute_difference_as_percent_of_the_mean_size": 15.8, "mean_absolute_difference_in_changes_between_members_as_percent_of_their_mean_size": 19.2}, "DD-RSH-CAM against r²SCAN+rVV10": {"on_each_member's_sign": {"agree": 15, "disagree": 0, "too_close_to_tell": 12}, "on_each_pair's_order": {"agree": 240, "disagree": 0, "too_close_to_tell": 111}, "mean_difference": -0.0741, "mean_absolute_difference_as_percent_of_the_mean_size": 10.5, "mean_absolute_difference_in_changes_between_members_as_percent_of_their_mean_size": 13.6}}}, {"quantity": "the distance from the guest to its nearest atom at that charge, in Å", "methods_and_checks": ["It is VASP's, in the first supercell, after a search in PBEsol, and wasn't checked against measurement. Each functional relaxes from the last one's structure, and stops once it's predicted to gain under 8 meV more (16 in r²SCAN, after its first step), so distances may be a few hundredths of an Å off its own minimum, or still the last one's."], "members": [{"member": "Li", "r²SCAN+rVV10": 2.69}, {"member": "C", "r²SCAN+rVV10": 2.05}, {"member": "Na", "r²SCAN+rVV10": 3.08}, {"member": "Mg", "r²SCAN+rVV10": 2.88}, {"member": "Al", "r²SCAN+rVV10": 2.73}, {"member": "Si", "r²SCAN+rVV10": 2.67}, {"member": "P", "r²SCAN+rVV10": 2.51}, {"member": "K", "r²SCAN+rVV10": 3.16}, {"member": "Ca", "r²SCAN+rVV10": 3.06}, {"member": "Ti", "r²SCAN+rVV10": 2.64}, {"member": "V", "r²SCAN+rVV10": 2.75}, {"member": "Cr", "r²SCAN+rVV10": 2.7}, {"member": "Mn", "r²SCAN+rVV10": 2.67}, {"member": "Co", "r²SCAN+rVV10": 2.54}, {"member": "Ni", "r²SCAN+rVV10": 2.52}, {"member": "Zn", "r²SCAN+rVV10": 2.61}, {"member": "Ga", "r²SCAN+rVV10": 2.61}, {"member": "Ge", "r²SCAN+rVV10": 2.8}, {"member": "Y", "r²SCAN+rVV10": 3.03}, {"member": "Zr", "r²SCAN+rVV10": 2.85}, {"member": "Nb", "r²SCAN+rVV10": 2.77}, {"member": "Pd", "r²SCAN+rVV10": 2.64}, {"member": "Cd", "r²SCAN+rVV10": 2.88}, {"member": "In", "r²SCAN+rVV10": 2.91}, {"member": "Sn", "r²SCAN+rVV10": 2.87}, {"member": "Sb", "r²SCAN+rVV10": 2.81}, {"member": "Ba", "r²SCAN+rVV10": 3.28}, {"member": "Gd", "note": "Its 4f electrons are held in the core.", "r²SCAN+rVV10": 3.05}, {"member": "Hf", "r²SCAN+rVV10": 2.85}, {"member": "W", "r²SCAN+rVV10": 2.73}, {"member": "Ir", "r²SCAN+rVV10": 2.62}, {"member": "Pt", "r²SCAN+rVV10": 2.66}, {"member": "Pb", "note": "It has no larger supercell.", "r²SCAN+rVV10": 2.99}, {"member": "Bi", "r²SCAN+rVV10": 2.89}]}]}